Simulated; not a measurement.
{"material": "amorphous SiO₂/largely crystalline HfO₂ with an oxide layer of 75% Be and 25% Sr", "family": "dipole layers between amorphous silica and largely crystalline hafnia", "design": {"dopant": "Be", "codopant": "Sr", "share": 25}, "added_cations_1e14_per_cm2": {"Be": 5.44, "Sr": 1.81}, "method": "Learned potentials made this structure. NEP89 quenched the two films, and PET-MAD relaxed them, and then, with every mass set to 25 u, melted the middle of the stack at 5000 K, held it at 3200 K for 4.5 ps, cooled it to 1400 K in 9 ps and then to 100 K, and relaxed it. r²SCAN at 500 eV (PAW, Γ point, dipole correction) then relaxed it for up to 12 steps, towards 0.12 eV/Å. Atoms tagged 0 stayed where the potentials put them, and those tagged 2 moved as one body. The undoped stacks' and crystalline oxides' values were calculated beforehand in the DFT code, with the same PAW files. A threshold shift is the vacuum step of a blank, which is the same stack with a layer of HfO₂, less this stack's.", "check_against_measurements": "This method missed its check: for six elements, differences between mean shifts were 0.32 V off, where 0.25 was allowed and predicting no change gives 0.44. That supports a large change's direction, and not its size. The other quantities are unchecked. No measured shift was compared for Be. Measured with Sr alone, in other stacks: the most negative of five caps of unknown dose (Kirsch et al., Applied Physics Letters, 2008), whose shifts were 0.25 to 0.6 V in size (Sivasubramani et al., VLSI Symposium 2007).", "limits": "There is no silicon channel, gate metal or fixed charge, and the layer was put at the interface by hand. The potentials have no explicit long-range electrostatics. PET-MAD's energies favour large dipoles more than r²SCAN's do, so it probably exaggerates differences between layers. The slab's free faces can set its gap. The melt's height is fixed by an assumed volume for each oxide, which the added thickness mostly repeats.", "note": "This is one small glass. Its step scatters from glass to glass by 0.6 to 1.2 V, depending on the layer, so only the mean of many is a prediction. A state's shares are as the DFT code divides it among the atoms, and another division would give other shares.", "zero_of_the_shifts": "The blank only adds HfO₂ to HfO₂, which should shift nothing, yet its vacuum step lies 0.26 ± 0.05 V from that of the stack with no layer, for an unknown cause. So the zero of these shifts is unsure by about that much, and those from the blank were mostly more negative than the measured ones.", "threshold_shift_of_all_cells_V": {"mean": -0.321, "standard_error": 0.072, "cells": 128, "mean_from_the_stack_with_no_layer": -0.056}, "r2SCAN": {"vacuum_step_hafnia_less_silica_eV": -1.151, "slab_gap_eV": 3.816, "highest_filled_state_shares": {"O": 0.93, "Si": 0.01, "Hf": 0.04, "Sr": 0.0, "Be": 0.02}, "lowest_empty_state_shares": {"O": 0.42, "Si": 0.0, "Hf": 0.58, "Sr": 0.0, "Be": 0.0}, "threshold_shift_V": -0.524, "largest_force_left_eV_per_angstrom": 0.078, "dopants": {"Be": {"effective_coordination_number": 3.07, "oxygen_bond_angstrom": 1.567, "share_of_its_oxygens_on_Si": 0.53, "share_of_its_oxygens_on_Hf": 0.73}, "Sr": {"effective_coordination_number": 5.38, "oxygen_bond_angstrom": 2.596, "share_of_its_oxygens_on_Si": 0.46, "share_of_its_oxygens_on_Hf": 0.85}}, "Si_O_Si_bridges": 39, "oxygens_on_one_Si": 18, "O_O_bonds": 0}, "structure_from_the_learned_potentials": {"cell_angstrom": [10.5, 10.5, 28.0], "elements": "O O O Si O O O Si Si Si O O O O Si O O O O O O O O O O Si Si O O O Si Si O Si O O Si O O O Si Si Si O Si O O Si O O O O O O O O Si O Si O O Si Si O Si O Si Si O Si O O O Hf O O Hf O O Hf O O O Hf O O Hf Hf Hf O O Hf Hf O O O Hf Hf O O O O O O O Hf O Hf Hf Hf O O O O O O O Hf O O Hf O O Hf O Hf O O O Hf Hf O Hf O O O O O O O O Hf Hf O O O O O O Sr Be Be O Be Be Be Be O O Sr", "tags": "1001110110101101100000101001101011100010000010100111001000101100001101112212211111121222211122112122221221111212122211112211211111112121122221211111111111111111", "positions_angstrom": [[6.83, 1.289, 11.919], [8.244, 7.063, 5.12], [1.873, 1.411, 6.939], [1.678, 3.254, 11.325], [3.038, 5.773, 12.62], [2.535, 6.245, 10.052], [1.326, 9.439, 7.208], [6.289, 4.753, 10.498], [9.854, 2.748, 9.508], [7.905, 9.722, 8.415], [3.372, 3.16, 14.905], [9.821, 8.393, 6.398], [5.188, 1.212, 14.4], [0.757, 4.315, 12.21], [4.308, 3.884, 6.328], [4.698, 10.346, 11.084], [5.518, 3.414, 10.011], [9.495, 9.501, 8.745], [7.973, 9.884, 5.204], [5.726, 4.216, 5.605], [7.394, 2.097, 5.472], [3.8, 10.243, 7.433], [8.442, 10.392, 13.842], [7.485, 3.846, 7.521], [7.236, 5.536, 9.421], [7.238, 3.66, 5.908], [0.405, 1.994, 6.688], [0.619, 2.396, 10.441], [7.251, 4.051, 11.639], [1.698, 5.361, 7.675], [5.725, 6.66, 15.06], [2.68, 9.256, 8.056], [2.864, 3.766, 10.297], [3.306, 9.468, 11.173], [8.53, 2.101, 10.176], [7.784, 0.582, 7.534], [1.443, 4.853, 6.144], [3.001, 4.612, 5.634], [2.313, 2.441, 12.54], [8.394, 4.509, 5.13], [8.338, 4.94, 8.379], [3.43, 1.327, 7.328], [1.965, 6.646, 8.614], [0.536, 7.417, 8.671], [6.318, 10.295, 11.174], [4.382, 4.26, 7.932], [9.518, 4.317, 9.324], [0.031, 8.687, 7.801], [7.431, 8.528, 7.376], [2.578, 9.571, 9.682], [3.802, 7.931, 11.53], [6.874, 9.149, 12.104], [0.649, 3.451, 6.051], [0.347, 5.81, 5.341], [6.976, 10.016, 9.698], [4.195, 2.248, 6.241], [9.213, 5.822, 5.656], [9.158, 5.789, 7.283], [4.34, 2.035, 15.53], [9.852, 1.128, 5.808], [5.117, 5.765, 10.921], [0.064, 2.75, 16.124], [8.248, 0.815, 5.98], [3.086, 7.684, 7.995], [8.273, 8.459, 5.961], [10.147, 2.132, 8.084], [3.647, 6.354, 11.233], [4.083, 3.382, 9.285], [3.798, 1.894, 8.801], [7.903, 2.52, 11.603], [6.56, 7.78, 15.966], [5.541, 2.859, 16.318], [9.269, 1.042, 20.605], [5.346, 9.878, 21.305], [8.734, 6.207, 17.119], [4.072, 2.736, 22.503], [5.545, 6.199, 20.993], [10.389, 9.94, 18.576], [9.635, 7.909, 20.106], [5.266, 4.327, 18.027], [1.924, 5.959, 14.92], [5.552, 5.344, 16.11], [8.46, 7.924, 13.94], [2.965, 7.762, 22.249], [0.392, 7.441, 13.22], [1.177, 4.412, 20.81], [5.439, 2.666, 20.963], [7.899, 0.999, 22.141], [0.508, 6.408, 20.793], [4.333, 7.449, 14.69], [5.565, 9.352, 19.223], [7.146, 1.467, 14.347], [2.725, 4.415, 22.112], [3.526, 9.716, 22.698], [9.117, 3.79, 20.185], [8.037, 8.822, 17.769], [0.107, 2.61, 21.07], [3.088, 8.077, 18.767], [6.144, 8.147, 21.794], [6.994, 5.986, 22.49], [3.931, 4.319, 20.467], [6.46, 4.384, 20.586], [3.573, 1.114, 16.631], [8.859, 9.52, 22.103], [1.271, 8.357, 21.34], [2.204, 7.545, 13.738], [5.161, 2.383, 18.907], [1.212, 9.885, 16.903], [9.04, 4.472, 17.998], [8.12, 7.621, 21.664], [9.011, 2.555, 12.786], [9.268, 2.669, 22.622], [7.123, 3.544, 14.419], [1.594, 2.745, 22.675], [1.696, 6.17, 22.554], [1.249, 0.753, 21.134], [4.27, 8.08, 17.224], [6.287, 7.88, 18.18], [2.358, 8.969, 15.382], [7.261, 7.057, 19.904], [10.356, 9.849, 20.541], [3.999, 7.789, 20.591], [10.072, 8.864, 16.171], [3.305, 1.575, 18.586], [6.283, 0.056, 22.88], [2.125, 4.302, 13.926], [9.077, 5.277, 13.499], [0.582, 3.921, 17.186], [7.187, 3.916, 18.088], [9.786, 7.69, 17.991], [1.82, 4.465, 18.736], [2.296, 9.685, 12.404], [8.031, 4.312, 21.988], [6.449, 5.992, 13.822], [6.562, 0.938, 20.576], [5.17, 6.191, 18.818], [10.447, 5.755, 18.911], [6.793, 2.751, 22.471], [9.424, 6.045, 22.0], [3.949, 0.94, 20.627], [4.15, 6.027, 22.512], [8.17, 9.076, 15.605], [2.824, 1.135, 22.273], [1.334, 7.936, 17.772], [7.331, 0.402, 16.007], [3.328, 3.719, 17.74], [2.294, 6.31, 19.507], [0.33, 3.33, 14.593], [2.597, 10.098, 18.511], [7.443, 1.258, 18.211], [3.73, 8.322, 15.815], [7.566, 4.937, 13.677], [1.62, 2.474, 19.292], [9.894, 3.969, 13.196], [6.133, 4.017, 15.473], [9.509, 6.801, 13.548], [8.019, 9.084, 13.04], [9.04, 2.759, 16.68], [0.688, 1.233, 16.118], [0.712, 0.749, 13.312]]}, "structure_after_r2SCAN": {"cell_angstrom": [10.5, 10.5, 28.0], "elements": "O O O Si O O O Si Si Si O O O O Si O O O O O O O O O O Si Si O O O Si Si O Si O O Si O O O Si Si Si O Si O O Si O O O O O O O O Si O Si O O Si Si O Si O Si Si O Si O O O Hf O O Hf O O Hf O O O Hf O O Hf Hf Hf O O Hf Hf O O O Hf Hf O O O O O O O Hf O Hf Hf Hf O O O O O O O Hf O O Hf O O Hf O Hf O O O Hf Hf O Hf O O O O O O O O Hf Hf O O O O O O Sr Be Be O Be Be Be Be O O Sr", "tags": "1001110110101101100000101001101011100010000010100111001000101100001101112212211111121222211122112122221221111212122211112211211111112121122221211111111111111111", "positions_angstrom": [[6.916, 1.332, 11.907], [8.244, 7.063, 5.12], [1.873, 1.411, 6.939], [1.765, 3.263, 11.299], [3.181, 5.775, 12.593], [2.546, 6.258, 10.052], [1.326, 9.439, 7.208], [6.332, 4.767, 10.474], [9.905, 2.776, 9.499], [7.905, 9.722, 8.415], [3.615, 3.222, 14.806], [9.821, 8.393, 6.398], [5.413, 1.238, 14.344], [0.888, 4.352, 12.167], [4.308, 3.884, 6.328], [4.765, 10.367, 11.083], [5.581, 3.417, 9.982], [9.495, 9.501, 8.745], [7.973, 9.884, 5.204], [5.726, 4.216, 5.605], [7.394, 2.097, 5.472], [3.8, 10.243, 7.433], [8.67, 10.467, 13.758], [7.485, 3.846, 7.521], [7.256, 5.574, 9.399], [7.238, 3.66, 5.908], [0.405, 1.994, 6.688], [0.695, 2.437, 10.398], [7.32, 4.08, 11.594], [1.698, 5.361, 7.675], [5.994, 6.71, 14.985], [2.68, 9.256, 8.056], [2.948, 3.801, 10.292], [3.371, 9.499, 11.156], [8.59, 2.111, 10.158], [7.784, 0.582, 7.534], [1.443, 4.853, 6.144], [3.001, 4.612, 5.634], [2.404, 2.436, 12.498], [8.394, 4.509, 5.13], [8.338, 4.94, 8.379], [3.43, 1.327, 7.328], [1.965, 6.646, 8.614], [0.536, 7.417, 8.671], [6.382, 10.33, 11.203], [4.382, 4.26, 7.932], [9.535, 4.337, 9.315], [0.031, 8.687, 7.801], [7.431, 8.528, 7.376], [2.616, 9.588, 9.68], [3.846, 7.95, 11.505], [6.946, 9.218, 12.169], [0.649, 3.451, 6.051], [0.347, 5.81, 5.341], [7.018, 10.011, 9.722], [4.195, 2.248, 6.241], [9.213, 5.822, 5.656], [9.158, 5.789, 7.283], [4.565, 2.09, 15.448], [9.852, 1.128, 5.808], [5.164, 5.794, 10.855], [0.299, 2.778, 16.051], [8.248, 0.815, 5.98], [3.086, 7.684, 7.995], [8.273, 8.459, 5.961], [10.147, 2.132, 8.084], [3.699, 6.374, 11.187], [4.134, 3.374, 9.278], [3.798, 1.894, 8.801], [7.983, 2.557, 11.579], [6.85, 7.822, 15.881], [5.784, 2.898, 16.232], [9.631, 1.104, 20.53], [5.708, 9.94, 21.23], [9.051, 6.271, 17.041], [4.434, 2.798, 22.428], [5.907, 6.261, 20.918], [10.707, 10.006, 18.499], [9.996, 7.975, 20.033], [5.578, 4.389, 17.959], [2.158, 5.974, 14.923], [5.828, 5.396, 16.034], [8.72, 8.0, 13.835], [3.327, 7.823, 22.174], [0.631, 7.422, 13.182], [1.539, 4.474, 20.735], [5.801, 2.727, 20.888], [8.261, 1.061, 22.066], [0.869, 6.47, 20.718], [4.591, 7.478, 14.635], [5.93, 9.423, 19.145], [7.367, 1.522, 14.326], [3.087, 4.476, 22.037], [3.888, 9.778, 22.623], [9.473, 3.846, 20.098], [8.366, 8.864, 17.677], [0.468, 2.672, 20.994], [3.401, 8.14, 18.708], [6.506, 8.209, 21.719], [7.356, 6.048, 22.415], [4.293, 4.381, 20.392], [6.821, 4.446, 20.511], [3.781, 1.194, 16.556], [9.221, 9.582, 22.028], [1.632, 8.418, 21.265], [2.423, 7.568, 13.734], [5.494, 2.433, 18.826], [1.528, 9.961, 16.84], [9.346, 4.537, 17.921], [8.482, 7.682, 21.589], [9.131, 2.607, 12.725], [9.63, 2.73, 22.547], [7.329, 3.606, 14.336], [1.956, 2.806, 22.6], [2.057, 6.232, 22.479], [1.611, 0.815, 21.059], [4.578, 8.15, 17.161], [6.613, 7.938, 18.101], [2.644, 8.996, 15.346], [7.615, 7.126, 19.82], [10.718, 9.911, 20.466], [4.36, 7.851, 20.516], [10.386, 8.95, 16.085], [3.633, 1.638, 18.53], [6.644, 0.118, 22.805], [2.302, 4.339, 13.882], [9.262, 5.331, 13.414], [0.858, 3.918, 17.12], [7.497, 3.98, 18.009], [10.115, 7.749, 17.92], [2.119, 4.522, 18.646], [2.393, 9.73, 12.399], [8.393, 4.374, 21.913], [6.668, 6.059, 13.711], [6.924, 0.999, 20.501], [5.519, 6.251, 18.742], [10.777, 5.818, 18.827], [7.154, 2.813, 22.396], [9.786, 6.107, 21.925], [4.31, 1.001, 20.552], [4.512, 6.089, 22.437], [8.47, 9.121, 15.532], [3.186, 1.197, 22.198], [1.655, 8.005, 17.713], [7.582, 0.422, 15.955], [3.641, 3.791, 17.673], [2.637, 6.357, 19.442], [0.504, 3.379, 14.532], [2.92, 10.162, 18.467], [7.778, 1.292, 18.155], [4.011, 8.357, 15.757], [7.763, 4.992, 13.6], [1.954, 2.538, 19.226], [10.058, 4.018, 13.13], [6.358, 4.063, 15.396], [9.724, 6.838, 13.453], [8.184, 9.159, 12.99], [9.281, 2.792, 16.606], [0.922, 1.269, 16.009], [0.792, 0.754, 13.284]]}, "run_times": ["melt and quench of 2 cells with the learned potential PET-MAD, 64 runs (160 atoms): 2,404 to 5,234 s each on 4 vCPUs (AMD EPYC, Intel Xeon).", "r²SCAN relaxation, 128 runs (160 atoms): 104 to 851 s each on 16 vCPUs (AMD EPYC, Intel Xeon).", "HSE06 single point, 4 runs (160 atoms): 372 to 573 s each on 16 vCPUs (AMD EPYC, Intel Xeon)."]}